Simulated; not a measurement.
{"formula": "Hf2ZrN2", "space_group": "R-3m", "property": "electric field gradients and quadrupole couplings", "method": {"name": "r²SCAN", "program": "dft", "known_error": "In our tests on 74 crystals, 83 quadrupole couplings of various elements lay typically 10% from the measured ones, and within 25% four times in five, though small ones can be far off."}, "notes": ["The gradients are for atoms at rest. Vzz is the tensor's principal value of largest size. A coupling is the size of eQVzz/h, for the isotope's tabulated quadrupole moment Q (Stone, IAEA, INDC(NDS)-0833, 2021).", "Spin–orbit coupling is left out, which can move the gradients at and beside Hf. In our tests it moved some heavy elements' by next to nothing, and Bi's in Bi₂Se₃ by over half."], "caution": "Some of these results are doubtful; see the notes after them.", "structure": {"cell": {"a": 3.23, "c": 23.367}, "sites": [["Hf", "6c", 0, 0, 0.221], ["Zr", "3a", 0, 0, 0], ["N", "6c", 0, 0, 0.3903]], "relaxed_in": "r²SCAN", "starting_structure": "a calculated one, made by putting other elements into a structure from the Materials Project or the Crystallography Open Database and relaxing it with the learned potential PET-OMat"}, "values": {"sites": {"Hf": {"Vzz_1e21_V_per_m2": -1.96, "asymmetry": 0.0, "isotope": "177Hf", "quadrupole_coupling_size_MHz": 159, "highest_NQR_line_MHz": 34.2}, "Zr": {"Vzz_1e21_V_per_m2": -0.99, "asymmetry": 0.0, "isotope": "91Zr", "quadrupole_coupling_size_MHz": 4.22, "highest_NQR_line_MHz": 1.26}, "N": {"Vzz_1e21_V_per_m2": -0.37, "asymmetry": 0.0, "Vzz_axis": "along c", "isotope": "14N", "quadrupole_coupling_size_MHz": 0.181, "highest_NQR_line_MHz": 0.136}}}, "ground_state": {"method": "r²SCAN", "program": "dft", "energy_above_hull_meV_per_atom": 0, "magnetic_order": "none"}, "notes_on_the_results": {"notes": ["By Löwdin's projections, N's p orbital along the axis of Vzz holds 1.42 electrons, and the two across it 1.41 each on average. These counts move charge from anions to cations, so they compare only between sites with like neighbours, and to about 0.03 electron. In our tests an imbalance of under 0.2 electron followed the gradient poorly.", "At Hf and Zr, a coarser mesh of k-points may change the gradient by up to a quarter, or by 0.04 × 10²¹ V/m² where it is small."]}, "run_times": {"this_property": ["r²SCAN single point with electric field gradients (5 atoms, 6,272 k-points): 10 s on 16 vCPUs (AMD EPYC).", "r²SCAN single point with electric field gradients (5 atoms, 3,200 k-points): 32 s on 4 vCPUs (Intel Xeon).", "r²SCAN single point (5 atoms, 1,350 k-points): 7 s on 4 vCPUs (AMD EPYC).", "Together these used 5.3 vCPU-minutes."]}}